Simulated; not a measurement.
{"fragment": "MoI3", "formula": "MoI3", "face": "hexagonal MoSi₂(10-11)", "about": "Part of a network of reactions for the thermal atomic layer deposition of MoSi2 on itself. The slab was cut from the crystal at rev-vdW-DF2's lattice (a = 4.612, c = 6.600 Å), and is 6.8 Å thick, with its lowest 45% of atoms held and Si outermost. In rev-vdW-DF2 it had the lowest surface energy, by only 0.7%, of 24 endings of 6 low-index faces that aren't polar, each in its smallest cell, at chemical potentials midway between those of the film's equilibria with its two neighbouring solids. In rev-vdW-DF2's tests of this slab with Cl, CO and an adatom, a finer k-mesh than the energies' moved an energy of adsorption by up to 0.02 eV (1.5%), a wider cell (where the site was the same) by 0.02 eV (1.3%), and more held layers by 0.03 eV (2.0%), where the percentages are of those energies' mean size. The solid MoSi2 of a cycle's reactions is the usual form, against which this one's static energy is +0.028 eV an atom in rev-vdW-DF2. The film is taken to be this form of the crystal, though it may grow in another, or be amorphous.", "method": "Plane-wave PAW DFT. rev-vdW-DF2 made the structures and vibrations, from starts that learned potentials proposed, and r²SCAN+rVV10, optB88-vdW and RPBE are single points on those structures. optB88-vdW is close kin to rev-vdW-DF2, so their agreement shows little, and RPBE has no dispersion, so it binds large fragments too weakly. A star marks what is adsorbed. Each fragment is alone in its cell on a clean face, where a film that grows is crowded and rough. Energies are electronic, with no zero-point energy unless they say so. The slab is Mo18Si42, with its lowest 27 atoms held, in a cell of 1.07 nm² by 22.5 Å, with a dipole correction. Its k-mesh is 2×2 shifted for structures and 3×3 for energies, which are extrapolated from a Gaussian smearing of 0.2 eV. Each energy had a search for lower electronic states. rev-vdW-DF2's also tested for a magnet, and the other methods have spin only where it found one. Free molecules and solids were relaxed in rev-vdW-DF2 too, in cells and meshes of their own, and each method has one cutoff for them and the slab. Atoms count as bonded within 1.22 times the sum of their covalent radii plus 0.1 Å, and hollows of different stacking aren't told apart. Wavenumbers are with the slab held still, so by the reduced mass the stretch of a bond to one of its atoms is too low, by up to about half where that atom is much the lighter.", "search": "The learned potential PET-MAD relaxed 112 starts, which were made by docking it at random sites. It then tried 64 changes to the lowest. Another learned potential relaxed 144 more starts. DFT relaxed 6 of the proposed structures.", "known_errors": ["Against 9 binding energies of H, O and small molecules on Ru, Rh and Ir, derived from measurements, the mean absolute error was 0.33 eV (29% of the mean size) in rev-vdW-DF2, 0.49 (43%) in r²SCAN+rVV10, 0.33 (29%) in optB88-vdW and 0.29 (25%) in RPBE. In rev-vdW-DF2, all of them were too strong. RPBE's error is mostly that of NH₃ and two alkanes, which it binds too weakly or not at all. In rev-vdW-DF2, 7 differences between them of over 0.2 eV (0.61 on average) were 25% off, and 100% had the right sign. So rev-vdW-DF2 missed our pass mark (0.2 eV and 25%, with differences under 50% off and 85% right in sign). Trends between faces are barely tested. No measured case had a halogen, a precursor or a large ligand, or was on Mo or a compound.", "In all 26 whole reactions that were checked against tabulated enthalpies (of metal halides, carbonyls and RuO₄), all four methods put the way from the gaseous precursor to the film too far uphill, by a mean 1.6 to 1.9 eV a molecule (47% to 57% of the mean size). Their spread doesn't show this error, and how it's shared among the steps is unknown.", "A random 75 early fragments were searched again, about three times as hard and from another seed. In rev-vdW-DF2 that found a state over 0.1 eV lower (3% of a mean formation energy) in 6 of them, by at most 0.8 eV. The larger ones among them had had about 50 to 65 starts on PET-MAD, where later ones have 112."], "first_starts_that_became_something_else_on_PET-MAD": {"MoI2* + I*": 23, "MoI* + 2 I*": 3}, "adsorption_energy_eV": {"reaction": "MoI3(g) → MoI3*", "unpaired_electrons_in_the_gas": 3, "rev-vdW-DF2": -4.46, "r²SCAN+rVV10": -4.4, "optB88-vdW": -4.34, "RPBE": -2.59, "range": "1.87 eV, 47% of their mean size (0.12 eV without RPBE)", "signs": "agree"}, "formation_energy_eV": {"reaction": "Mo(solid) + 3 HI(g) → MoI3* + 1.5 H2(g)", "rev-vdW-DF2": -3.58, "r²SCAN+rVV10": -3.99, "optB88-vdW": -3.75, "RPBE": -2.25, "range": "1.74 eV, 51% of their mean size (0.41 eV without RPBE)", "signs": "agree"}, "desorption": {"about": "Whole, by detailed balance with an ideal gas, assuming that every collision sticks with no barrier, on 15 sites a nm². It may react sooner. The adsorbate's atoms vibrate harmonically on a rigid slab, with imaginary modes and those under 50 cm⁻¹ raised to that, which understates the entropy of what is loosely bound.", "°C": [200, 300, 400], "rev-vdW-DF2_zero_point_change_on_adsorbing_eV": 0.03, "free_energy_of_adsorption_at_10_Pa_eV": {"rev-vdW-DF2": [-2.94, -2.63, -2.33], "r²SCAN+rVV10": [-2.88, -2.58, -2.28], "optB88-vdW": [-2.82, -2.51, -2.21], "RPBE": [-1.07, -0.77, -0.47]}, "log10_rate_constant_per_s": {"rev-vdW-DF2": [-27.7, -19.6, -14.0], "r²SCAN+rVV10": [-27.1, -19.1, -13.5], "optB88-vdW": [-26.4, -18.6, -13.1], "RPBE": [-7.8, -3.2, 0.0], "range": [19.9, 16.4, 14.0], "range_without_RPBE": [1.3, 1.0, 0.9]}}, "in_rev-vdW-DF2": {"bonded": "Mo to 2 Mo and 4 Si; I to 1 Si (×2); I to 1 Mo and 2 Si", "bonds_to_the_slab_Å": {"Mo1–Si(s)": [2.35, 2.37, 2.44, 2.98], "Mo1–Mo(s)": [2.76, 3.36], "I2–Si(s)": [2.71], "I3–Si(s)": [2.77], "I4–Mo(s)": [2.88], "I4–Si(s)": [2.9, 3.08]}, "own_bonds_Å": {"Mo1–I2": 2.88, "Mo1–I3": 2.92, "Mo1–I4": 2.91}, "bader_charge_e": -0.72, "bader_charges_e": {"Mo1": 0.3, "I2": -0.36, "I3": -0.37, "I4": -0.3}, "work_function_eV": {"clean": 5.07, "with_it": 4.91}, "d_band_centre_of_the_bonded_atoms_when_clean_eV": -0.2, "largest_move_of_a_slab_atom_Å": 1.04, "wavenumbers_cm-1": "31 39 44 55 65 79 99 102 106 189 211 245", "poses_and_their_eV_above_it_on_the_structures_mesh": [["Mo to 2 Mo and 4 Si; I to 1 Si (×2); I to 1 Mo and 2 Si", 0.0], ["Mo to 1 Mo and 4 Si; I to 1 Mo and 1 Si; I to 1 Si", 0.01], ["Mo to 2 Mo and 3 Si; I to 1 Mo; I to 2 Si", 0.06], ["Mo to 2 Mo and 3 Si; I to 1 Si (×2); I to 1 Mo and 1 Si", 0.14]], "structure_Å": "Mo1 0.00 0.00 0.80; I2 -0.40 2.11 2.72; I3 -0.43 -1.98 2.90; I4 2.82 -0.09 1.51; Mo(s) -1.00 -0.91 -2.27; Mo(s) 1.86 -0.56 -1.16; Si(s) 0.00 1.26 -1.30; Si(s) -2.25 0.10 0.04; Si(s) 0.58 2.89 0.32; Si(s) -0.34 -2.23 0.14; Si(s) 4.36 -1.18 -0.69; Si(s) 2.93 2.70 0.22"}, "doubts": ["Some of these results are doubtful; see the notes after them."], "notes_on_the_results": {"doubts": ["It moves an atom of the slab by 1.04 Å, so it doesn't simply lie on the face as that was cut.", "In DFT 1 of its 6 starts didn't stay whole, and the lowest of those became MoI2* + I*, so this minimum may be a high and short-lived one, whose energy is no guide to how strongly the face binds it."]}, "run_times": ["a search for a fragment's poses with the learned potential PET-MAD (64 atoms): 411 s on 16 vCPUs (Intel Xeon).", "relaxations with a learned potential, and not DFT (64 atoms): 22 s on one shared H100.", "rev-vdW-DF2 relaxation of a slab, 7 runs (60 to 64 atoms): 35 to 214 s each on 16 vCPUs (AMD EPYC, Intel Xeon).", "rev-vdW-DF2 single point on a slab, with a search for lower electronic states, 4 runs (60 to 64 atoms): 17 to 207 s each on 16 vCPUs (AMD EPYC, Intel Xeon).", "r²SCAN+rVV10 single point on a slab, with a search for lower electronic states, 2 runs (60 to 64 atoms): 61 to 84 s each on 16 vCPUs (AMD EPYC).", "optB88-vdW single point on a slab, with a search for lower electronic states, 2 runs (60 to 64 atoms): 28 to 101 s each on 16 vCPUs (AMD EPYC, Intel Xeon).", "RPBE single point on a slab, with a search for lower electronic states, 2 runs (60 to 64 atoms): 20 to 34 s each on 16 vCPUs (AMD EPYC, Intel Xeon).", "rev-vdW-DF2 force constants of an adsorbate by finite differences in the DFT code (64 atoms): 201 s on 16 vCPUs (AMD EPYC)."]}